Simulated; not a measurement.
{"series": "on several surfaces: first InMe₃ binds at X–H and loses Me as CH₄; and in this step the grafted group loses Me as CH₄ to another X–H", "what_changes": "the surface", "about": "These values are gathered from the members' own records, and the series may have further members that aren't given here. A pair of members is compared in the methods that have both. The methods disagree on it if two put it in opposite orders, each by more than any stated margin, and it's otherwise too close to tell if one is within that margin. Signs are counted likewise. A percentage is null where the mean size is within the margin. Agreement between methods doesn't show that they're right.", "quantities": [{"quantity": "the barrier from the lowest earlier minimum on the surface to the saddle, in eV", "methods_and_checks": [{"for": ["amorphous SiO₂ with 4.1 OH per nm²"], "about": "Plane-wave PAW DFT on slabs in the DFT code, with no zero-point terms. A learned potential proposed the structures, r²SCAN+rVV10 converged them, and any other method is a single point on those. This sort of step missed our check against measurements. Against 4 measured apparent activation energies, of silanes with silica's OH and of water with Al–CH₃, with zero-point terms added, r²SCAN+rVV10 was off by 0.27 eV on average (31% of their mean size), and too low in 2. On the same structures the error was 0.26 eV (30%) in HSE06-D3(BJ), 0.28 eV (33%) in rev-vdW-DF2, 0.48 eV (56%) in RPBE. Of 5 differences over 0.3 eV between those cases, r²SCAN+rVV10 had the right sign in 3, and was off by 0.45 eV (55%) on average. One reference was measured in supercritical CO₂, and one is our slope through two measured rates. No barrier of a metal precursor, or on a nitride, was checked. As a rough test of energies, one molecule's ligand exchanges in r²SCAN+rVV10 released this share of a whole cycle's measured heat, which includes the film's condensation: 72% for Al₂O₃. RPBE has no dispersion term, so can put a state that dispersion binds, as it does a large adsorbed molecule, far too high. The methods' agreement is therefore also counted without it. A value “on a cluster” is a hybrid's on the slab, corrected to the named method on a cluster that is cut from it, and so isn't independent of that hybrid's."}, {"for": ["hydroxylated bixbyite In₂O₃(111), with 3.4 bridging OH per nm²", "hydroxylated rutile SnO₂(110), with 4.7 terminal OH and 4.7 bridging OH per nm²", "hydroxylated wurtzite ZnO(0001), with 5.6 bridging OH per nm²", "hydroxylated α-Al₂O₃(0001), with 15.3 bridging OH per nm²"], "about": "Plane-wave PAW DFT on slabs in the DFT code, with no zero-point terms. A learned potential proposed the structures, r²SCAN+rVV10 converged them, and any other method is a single point on those. This sort of step missed our check against measurements. Against 4 measured apparent activation energies, of silanes with silica's OH and of water with Al–CH₃, with zero-point terms added, r²SCAN+rVV10 was off by 0.27 eV on average (31% of their mean size), and too low in 2. On the same structures the error was 0.26 eV (30%) in HSE06-D3(BJ), 0.28 eV (33%) in rev-vdW-DF2, 0.48 eV (56%) in RPBE. Of 5 differences over 0.3 eV between those cases, r²SCAN+rVV10 had the right sign in 3, and was off by 0.45 eV (55%) on average. One reference was measured in supercritical CO₂, and one is our slope through two measured rates. No barrier of a metal precursor, or on a nitride, was checked. As a rough test of energies, one molecule's ligand exchanges in r²SCAN+rVV10 released this share of a whole cycle's measured heat, which includes the film's condensation: 72% for Al₂O₃. RPBE has no dispersion term, so can put a state that dispersion binds, as it does a large adsorbed molecule, far too high. The methods' agreement is therefore also counted without it."}], "members": [{"member": "amorphous SiO₂ with 4.1 OH per nm²", "note": "Its own record lists a doubt. Its first exchange was kept to paired silanols, and so may be at another site than that exchange's own record has. It lies at whichever site of one amorphous patch its own search chose, so a difference from another member can be that of their sites.", "r²SCAN+rVV10": 0.96, "CCSD(T) on a cluster": 1.23, "HSE06-D3(BJ)": 1.14, "rev-vdW-DF2": 1.03, "RPBE": 1.07, "ωB97M-V": 1.21}, {"member": "hydroxylated bixbyite In₂O₃(111), with 3.4 bridging OH per nm²", "note": "Its own record lists a doubt.", "r²SCAN+rVV10": 1.42, "HSE06-D3(BJ)": 1.56, "rev-vdW-DF2": 1.32, "RPBE": 1.3, "ωB97M-V": 1.69}, {"member": "hydroxylated rutile SnO₂(110), with 4.7 terminal OH and 4.7 bridging OH per nm²", "r²SCAN+rVV10": 1.13, "HSE06-D3(BJ)": 1.28, "rev-vdW-DF2": 1.13, "RPBE": 1.14, "ωB97M-V": 1.37}, {"member": "hydroxylated wurtzite ZnO(0001), with 5.6 bridging OH per nm²", "note": "Its own record lists a doubt. Its step draws two distant sites together, and its energies may be far lower at a closer pair.", "r²SCAN+rVV10": 0.88, "HSE06-D3(BJ)": 1.04, "rev-vdW-DF2": 0.98, "RPBE": 1.18, "ωB97M-V": 1.08}, {"member": "hydroxylated α-Al₂O₃(0001), with 15.3 bridging OH per nm²", "r²SCAN+rVV10": 0.9, "HSE06-D3(BJ)": 0.96, "rev-vdW-DF2": 0.96, "RPBE": 1.13, "ωB97M-V": 1.1}], "agreement": {"margin": 0.03, "all methods but CCSD(T) on a cluster and RPBE": {"on_each_member's_sign": {"agree": 5, "disagree": 0}, "on_each_pair's_order": {"agree": 9, "disagree": 0, "too_close_to_tell": 1}}, "all methods": {"on_each_member's_sign": {"agree": 5, "disagree": 0}, "on_each_pair's_order": {"agree": 5, "disagree": 3, "too_close_to_tell": 2}}, "HSE06-D3(BJ) against r²SCAN+rVV10": {"on_each_member's_sign": {"agree": 5, "disagree": 0}, "on_each_pair's_order": {"agree": 9, "disagree": 0, "too_close_to_tell": 1}, "mean_difference": 0.138, "mean_absolute_difference_as_percent_of_the_mean_size": 13.0, "mean_absolute_difference_in_changes_between_members_as_percent_of_their_mean_size": 19.8}, "rev-vdW-DF2 against r²SCAN+rVV10": {"on_each_member's_sign": {"agree": 5, "disagree": 0}, "on_each_pair's_order": {"agree": 9, "disagree": 0, "too_close_to_tell": 1}, "mean_difference": 0.026, "mean_absolute_difference_as_percent_of_the_mean_size": 6.2, "mean_absolute_difference_in_changes_between_members_as_percent_of_their_mean_size": 35.9}, "ωB97M-V against r²SCAN+rVV10": {"on_each_member's_sign": {"agree": 5, "disagree": 0}, "on_each_pair's_order": {"agree": 9, "disagree": 0, "too_close_to_tell": 1}, "mean_difference": 0.232, "mean_absolute_difference_as_percent_of_the_mean_size": 21.9, "mean_absolute_difference_in_changes_between_members_as_percent_of_their_mean_size": 14.5}, "RPBE against r²SCAN+rVV10": {"on_each_member's_sign": {"agree": 5, "disagree": 0}, "on_each_pair's_order": {"agree": 5, "disagree": 3, "too_close_to_tell": 2}, "mean_difference": 0.106, "mean_absolute_difference_as_percent_of_the_mean_size": 14.6, "mean_absolute_difference_in_changes_between_members_as_percent_of_their_mean_size": 80.9}}}, {"quantity": "the largest rise on the whole way from the reactants to the products, any desorption included, in eV", "methods_and_checks": [{"for": ["amorphous SiO₂ with 4.1 OH per nm²"], "about": "Plane-wave PAW DFT on slabs in the DFT code, with no zero-point terms. A learned potential proposed the structures, r²SCAN+rVV10 converged them, and any other method is a single point on those. This sort of step missed our check against measurements. Against 4 measured apparent activation energies, of silanes with silica's OH and of water with Al–CH₃, with zero-point terms added, r²SCAN+rVV10 was off by 0.27 eV on average (31% of their mean size), and too low in 2. On the same structures the error was 0.26 eV (30%) in HSE06-D3(BJ), 0.28 eV (33%) in rev-vdW-DF2, 0.48 eV (56%) in RPBE. Of 5 differences over 0.3 eV between those cases, r²SCAN+rVV10 had the right sign in 3, and was off by 0.45 eV (55%) on average. One reference was measured in supercritical CO₂, and one is our slope through two measured rates. No barrier of a metal precursor, or on a nitride, was checked. As a rough test of energies, one molecule's ligand exchanges in r²SCAN+rVV10 released this share of a whole cycle's measured heat, which includes the film's condensation: 72% for Al₂O₃. RPBE has no dispersion term, so can put a state that dispersion binds, as it does a large adsorbed molecule, far too high. The methods' agreement is therefore also counted without it. A value “on a cluster” is a hybrid's on the slab, corrected to the named method on a cluster that is cut from it, and so isn't independent of that hybrid's."}, {"for": ["hydroxylated bixbyite In₂O₃(111), with 3.4 bridging OH per nm²", "hydroxylated rutile SnO₂(110), with 4.7 terminal OH and 4.7 bridging OH per nm²", "hydroxylated wurtzite ZnO(0001), with 5.6 bridging OH per nm²", "hydroxylated α-Al₂O₃(0001), with 15.3 bridging OH per nm²"], "about": "Plane-wave PAW DFT on slabs in the DFT code, with no zero-point terms. A learned potential proposed the structures, r²SCAN+rVV10 converged them, and any other method is a single point on those. This sort of step missed our check against measurements. Against 4 measured apparent activation energies, of silanes with silica's OH and of water with Al–CH₃, with zero-point terms added, r²SCAN+rVV10 was off by 0.27 eV on average (31% of their mean size), and too low in 2. On the same structures the error was 0.26 eV (30%) in HSE06-D3(BJ), 0.28 eV (33%) in rev-vdW-DF2, 0.48 eV (56%) in RPBE. Of 5 differences over 0.3 eV between those cases, r²SCAN+rVV10 had the right sign in 3, and was off by 0.45 eV (55%) on average. One reference was measured in supercritical CO₂, and one is our slope through two measured rates. No barrier of a metal precursor, or on a nitride, was checked. As a rough test of energies, one molecule's ligand exchanges in r²SCAN+rVV10 released this share of a whole cycle's measured heat, which includes the film's condensation: 72% for Al₂O₃. RPBE has no dispersion term, so can put a state that dispersion binds, as it does a large adsorbed molecule, far too high. The methods' agreement is therefore also counted without it."}], "members": [{"member": "amorphous SiO₂ with 4.1 OH per nm²", "note": "Its own record lists a doubt. Its first exchange was kept to paired silanols, and so may be at another site than that exchange's own record has. It lies at whichever site of one amorphous patch its own search chose, so a difference from another member can be that of their sites.", "r²SCAN+rVV10": 0.96, "CCSD(T) on a cluster": 1.23, "HSE06-D3(BJ)": 1.14, "rev-vdW-DF2": 1.03, "RPBE": 1.07, "ωB97M-V": 1.21}, {"member": "hydroxylated bixbyite In₂O₃(111), with 3.4 bridging OH per nm²", "note": "Its own record lists a doubt.", "r²SCAN+rVV10": 1.42, "HSE06-D3(BJ)": 1.56, "rev-vdW-DF2": 1.32, "RPBE": 1.3, "ωB97M-V": 1.69}, {"member": "hydroxylated rutile SnO₂(110), with 4.7 terminal OH and 4.7 bridging OH per nm²", "r²SCAN+rVV10": 1.13, "HSE06-D3(BJ)": 1.28, "rev-vdW-DF2": 1.13, "RPBE": 1.14, "ωB97M-V": 1.37}, {"member": "hydroxylated wurtzite ZnO(0001), with 5.6 bridging OH per nm²", "note": "Its own record lists a doubt. Its step draws two distant sites together, and its energies may be far lower at a closer pair.", "r²SCAN+rVV10": 0.88, "HSE06-D3(BJ)": 1.04, "rev-vdW-DF2": 0.98, "RPBE": 1.18, "ωB97M-V": 1.08}, {"member": "hydroxylated α-Al₂O₃(0001), with 15.3 bridging OH per nm²", "r²SCAN+rVV10": 0.9, "HSE06-D3(BJ)": 0.96, "rev-vdW-DF2": 0.96, "RPBE": 1.13, "ωB97M-V": 1.1}], "agreement": {"margin": 0.03, "all methods but CCSD(T) on a cluster and RPBE": {"on_each_member's_sign": {"agree": 5, "disagree": 0}, "on_each_pair's_order": {"agree": 9, "disagree": 0, "too_close_to_tell": 1}}, "all methods": {"on_each_member's_sign": {"agree": 5, "disagree": 0}, "on_each_pair's_order": {"agree": 5, "disagree": 3, "too_close_to_tell": 2}}, "HSE06-D3(BJ) against r²SCAN+rVV10": {"on_each_member's_sign": {"agree": 5, "disagree": 0}, "on_each_pair's_order": {"agree": 9, "disagree": 0, "too_close_to_tell": 1}, "mean_difference": 0.138, "mean_absolute_difference_as_percent_of_the_mean_size": 13.0, "mean_absolute_difference_in_changes_between_members_as_percent_of_their_mean_size": 19.8}, "rev-vdW-DF2 against r²SCAN+rVV10": {"on_each_member's_sign": {"agree": 5, "disagree": 0}, "on_each_pair's_order": {"agree": 9, "disagree": 0, "too_close_to_tell": 1}, "mean_difference": 0.026, "mean_absolute_difference_as_percent_of_the_mean_size": 6.2, "mean_absolute_difference_in_changes_between_members_as_percent_of_their_mean_size": 35.9}, "ωB97M-V against r²SCAN+rVV10": {"on_each_member's_sign": {"agree": 5, "disagree": 0}, "on_each_pair's_order": {"agree": 9, "disagree": 0, "too_close_to_tell": 1}, "mean_difference": 0.232, "mean_absolute_difference_as_percent_of_the_mean_size": 21.9, "mean_absolute_difference_in_changes_between_members_as_percent_of_their_mean_size": 14.5}, "RPBE against r²SCAN+rVV10": {"on_each_member's_sign": {"agree": 5, "disagree": 0}, "on_each_pair's_order": {"agree": 5, "disagree": 3, "too_close_to_tell": 2}, "mean_difference": 0.106, "mean_absolute_difference_as_percent_of_the_mean_size": 14.6, "mean_absolute_difference_in_changes_between_members_as_percent_of_their_mean_size": 80.9}}}, {"quantity": "the reaction energy, in eV", "methods_and_checks": [{"for": ["amorphous SiO₂ with 4.1 OH per nm²"], "about": "Plane-wave PAW DFT on slabs in the DFT code, with no zero-point terms. A learned potential proposed the structures, r²SCAN+rVV10 converged them, and any other method is a single point on those. This sort of step missed our check against measurements. Against 4 measured apparent activation energies, of silanes with silica's OH and of water with Al–CH₃, with zero-point terms added, r²SCAN+rVV10 was off by 0.27 eV on average (31% of their mean size), and too low in 2. On the same structures the error was 0.26 eV (30%) in HSE06-D3(BJ), 0.28 eV (33%) in rev-vdW-DF2, 0.48 eV (56%) in RPBE. Of 5 differences over 0.3 eV between those cases, r²SCAN+rVV10 had the right sign in 3, and was off by 0.45 eV (55%) on average. One reference was measured in supercritical CO₂, and one is our slope through two measured rates. No barrier of a metal precursor, or on a nitride, was checked. As a rough test of energies, one molecule's ligand exchanges in r²SCAN+rVV10 released this share of a whole cycle's measured heat, which includes the film's condensation: 72% for Al₂O₃. RPBE has no dispersion term, so can put a state that dispersion binds, as it does a large adsorbed molecule, far too high. The methods' agreement is therefore also counted without it. A value “on a cluster” is a hybrid's on the slab, corrected to the named method on a cluster that is cut from it, and so isn't independent of that hybrid's."}, {"for": ["hydroxylated bixbyite In₂O₃(111), with 3.4 bridging OH per nm²", "hydroxylated rutile SnO₂(110), with 4.7 terminal OH and 4.7 bridging OH per nm²", "hydroxylated wurtzite ZnO(0001), with 5.6 bridging OH per nm²", "hydroxylated α-Al₂O₃(0001), with 15.3 bridging OH per nm²"], "about": "Plane-wave PAW DFT on slabs in the DFT code, with no zero-point terms. A learned potential proposed the structures, r²SCAN+rVV10 converged them, and any other method is a single point on those. This sort of step missed our check against measurements. Against 4 measured apparent activation energies, of silanes with silica's OH and of water with Al–CH₃, with zero-point terms added, r²SCAN+rVV10 was off by 0.27 eV on average (31% of their mean size), and too low in 2. On the same structures the error was 0.26 eV (30%) in HSE06-D3(BJ), 0.28 eV (33%) in rev-vdW-DF2, 0.48 eV (56%) in RPBE. Of 5 differences over 0.3 eV between those cases, r²SCAN+rVV10 had the right sign in 3, and was off by 0.45 eV (55%) on average. One reference was measured in supercritical CO₂, and one is our slope through two measured rates. No barrier of a metal precursor, or on a nitride, was checked. As a rough test of energies, one molecule's ligand exchanges in r²SCAN+rVV10 released this share of a whole cycle's measured heat, which includes the film's condensation: 72% for Al₂O₃. RPBE has no dispersion term, so can put a state that dispersion binds, as it does a large adsorbed molecule, far too high. The methods' agreement is therefore also counted without it."}], "members": [{"member": "amorphous SiO₂ with 4.1 OH per nm²", "note": "Its own record lists a doubt. Its first exchange was kept to paired silanols, and so may be at another site than that exchange's own record has. It lies at whichever site of one amorphous patch its own search chose, so a difference from another member can be that of their sites.", "r²SCAN+rVV10": -0.17, "CCSD(T) on a cluster": -0.15, "HSE06-D3(BJ)": -0.04, "rev-vdW-DF2": -0.11, "RPBE": -0.4, "ωB97M-V": -0.12}, {"member": "hydroxylated bixbyite In₂O₃(111), with 3.4 bridging OH per nm²", "note": "Its own record lists a doubt.", "r²SCAN+rVV10": 0.34, "HSE06-D3(BJ)": 0.54, "rev-vdW-DF2": 0.23, "RPBE": -0.15, "ωB97M-V": 0.47}, {"member": "hydroxylated rutile SnO₂(110), with 4.7 terminal OH and 4.7 bridging OH per nm²", "r²SCAN+rVV10": -0.35, "HSE06-D3(BJ)": -0.2, "rev-vdW-DF2": -0.33, "RPBE": -0.69, "ωB97M-V": -0.25}, {"member": "hydroxylated wurtzite ZnO(0001), with 5.6 bridging OH per nm²", "note": "Its own record lists a doubt. Its step draws two distant sites together, and its energies may be far lower at a closer pair.", "r²SCAN+rVV10": 0.38, "HSE06-D3(BJ)": 0.58, "rev-vdW-DF2": 0.37, "RPBE": 0.07, "ωB97M-V": 0.49}, {"member": "hydroxylated α-Al₂O₃(0001), with 15.3 bridging OH per nm²", "r²SCAN+rVV10": -0.45, "HSE06-D3(BJ)": -0.41, "rev-vdW-DF2": -0.41, "RPBE": -0.69, "ωB97M-V": -0.38}], "agreement": {"margin": 0.03, "all methods but CCSD(T) on a cluster and RPBE": {"on_each_member's_sign": {"agree": 5, "disagree": 0}, "on_each_pair's_order": {"agree": 9, "disagree": 0, "too_close_to_tell": 1}}, "all methods": {"on_each_member's_sign": {"agree": 4, "disagree": 1}, "on_each_pair's_order": {"agree": 8, "disagree": 0, "too_close_to_tell": 2}}, "HSE06-D3(BJ) against r²SCAN+rVV10": {"on_each_member's_sign": {"agree": 5, "disagree": 0}, "on_each_pair's_order": {"agree": 10, "disagree": 0}, "mean_difference": 0.144, "mean_absolute_difference_as_percent_of_the_mean_size": 42.6, "mean_absolute_difference_in_changes_between_members_as_percent_of_their_mean_size": 16.6}, "rev-vdW-DF2 against r²SCAN+rVV10": {"on_each_member's_sign": {"agree": 5, "disagree": 0}, "on_each_pair's_order": {"agree": 10, "disagree": 0}, "mean_difference": 0.0, "mean_absolute_difference_as_percent_of_the_mean_size": 14.2, "mean_absolute_difference_in_changes_between_members_as_percent_of_their_mean_size": 16.6}, "ωB97M-V against r²SCAN+rVV10": {"on_each_member's_sign": {"agree": 5, "disagree": 0}, "on_each_pair's_order": {"agree": 9, "disagree": 0, "too_close_to_tell": 1}, "mean_difference": 0.092, "mean_absolute_difference_as_percent_of_the_mean_size": 27.2, "mean_absolute_difference_in_changes_between_members_as_percent_of_their_mean_size": 8.5}, "RPBE against r²SCAN+rVV10": {"on_each_member's_sign": {"agree": 4, "disagree": 1}, "on_each_pair's_order": {"agree": 9, "disagree": 0, "too_close_to_tell": 1}, "mean_difference": -0.322, "mean_absolute_difference_as_percent_of_the_mean_size": 95.3, "mean_absolute_difference_in_changes_between_members_as_percent_of_their_mean_size": 26.4}}}]}